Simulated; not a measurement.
{"formula": "ZrGeO4", "space_group": "I4_1/a", "property": "point defect", "of": {"defect": "Ge on Zr's site"}, "method": {"name": "DD-RSH-CAM supercell at one k-point, with the atoms held where r²SCAN left them after a search in PBEsol, and corrected for its size", "program": "VASP 6.6.1, with our DFT code for the band gap and the permittivities, and pydefect 0.10.1 for the correction", "known_error": "This sort of defect wasn't checked systematically, but donors' levels deeper than 0.1 eV were 0.4 eV from measured ones on average, and anion vacancies' 0.2 eV."}, "notes": ["Charges from +4 to −2 were calculated, in a supercell of 96 atoms whose images lie 9.7 Å apart. There, at one mean-value k-point, away from Γ, VASP relaxed 22 defect structures with PBEsol, and then, with r²SCAN, the best at each charge that the defect held. A relaxation stops, often at its first step in the second functional, once it is predicted to gain under 4 meV more in the first or 8 meV in the second, and that gain is counted. One that runs out of steps may have up to 50 meV left. The size correction (after Kumagai and Oba) uses a static permittivity of 14.5 to 18.4 by axis.", "The remaining notes are on the crystal's structure and ground state.", "The gap in r²SCAN is typically 20 to 30% too narrow, by our tests."], "caution": "Some of these results are doubtful; see the notes after them.", "structure": {"origin_choice": 2, "cell": {"a": 4.872, "c": 10.595}, "sites": [["Zr", "4a", 0, 0.25, 0.125], ["Ge", "4b", 0, 0.25, 0.625], ["O", "16f", 0.172, 0.0166, 0.2935]], "relaxed_in": "r²SCAN", "starting_structure": "a measured one from the Crystallography Open Database"}, "values": {"host_band_gap_eV": 6.97, "stable_charges": [4, 2, 0, -2], "transition_levels": [{"charges": "+4/+2", "above_valence_band_eV": 1.98, "below_conduction_band_eV": 4.99}, {"charges": "+2/0", "above_valence_band_eV": 1.99, "below_conduction_band_eV": 4.98}, {"charges": "0/-2", "above_valence_band_eV": 4.37, "below_conduction_band_eV": 2.6}]}, "ground_state": {"method": "r²SCAN", "program": "our DFT code", "energy_above_hull_meV_per_atom": 0, "magnetic_order": "none"}, "notes_on_the_results": {"notes": ["VASP then ran DD-RSH-CAM on eight of the defect's structures and on the perfect cell, with the atoms held. Those are the states that were stable in r²SCAN or might become so, and the hybrid hasn't tested any other charge. The valence-band top is the perfect cell's highest level, moved by r²SCAN's step from its k-point to the true top, and the gap of 7.0 eV is DD-RSH-CAM's by our DFT code. DD-RSH-CAM's share of exact exchange falls from 100% at short range to 22% at long range, which is the inverse of the crystal's electronic permittivity, and is half way between at 0.3 Å. Where a band edge is made of d levels whose shell isn't full, DD-RSH-CAM's gap can be far too wide: by 1 to 3 eV in the monoxides from MnO to NiO (Liu et al., 2020, J. Phys.: Condens. Matter 32, 015502). In our tests it is 0.7 eV too wide in TiO₂, whose shell is empty, and in LiCoO₂, whose cobalt has no moment, it is 6.5 eV where HSE06 gives 4.2.", "As the Fermi level rises through the gap, the defect's charge goes from +4 to +2, then 0, then −2. (+4/+2) lies 1.98 eV above the valence-band top and 4.99 eV below the conduction-band bottom. It takes more than one electron at once (negative U), and there the charge +3 lies 0.19 eV higher. (+2/0) lies 1.99 eV above the valence-band top and 4.98 eV below the conduction-band bottom. It takes more than one electron at once (negative U), and there the charge +1 lies 0.39 eV higher. (0/−2) lies 4.37 eV above the valence-band top and 2.60 eV below the conduction-band bottom. It takes more than one electron at once (negative U), and there the charge −1 lies 0.33 eV higher.", "Counting from the valence-band top, the study from r²SCAN's energies, in HSE06's gap of 5.8 eV, has (+4/0) at 0.97 eV; (0/−2) at 3.72 eV. That puts (+4/0) 4.81 eV and (0/−2) 2.05 eV below HSE06's conduction-band bottom.", "At a charge of 0, it has 6 O at 1.93 to 2.02 Å, where Zr had 8 O at 2.14 to 2.28 Å (of which 2 O are now 2.68 Å away), and lies 0.3 Å off the site. At a charge of −2, it has 8 O at 2.27 to 2.44 Å, where Zr had 8 O at 2.14 to 2.28 Å. At a charge of +2, it has 6 O at 1.88 to 1.99 Å, where Zr had 8 O at 2.14 to 2.28 Å (of which 2 O are now 2.78 to 2.94 Å away), and lies 0.5 Å off the site, and one O atom has moved 1.5 Å off its site. At a charge of +4, it has 6 O at 1.83 to 2.04 Å, where Zr had 8 O at 2.14 to 2.28 Å (of which 2 O are now 2.80 Å away), and lies 0.6 Å off the site, and one O atom has moved 1.3 Å off its site.", "At a charge of +4, DD-RSH-CAM leaves a force of 2.1 eV/Å, net of any in the perfect cell, on an atom, so that state might gain up to some tenths of an eV by relaxing.", "An electron that might trap itself beside it wasn't sought. This Ge has no valence electron left to give once the defect's charge is 0, so at +2 and +4 the further holes are on the host's atoms, some of which may have formed a new bond. Only the nearest neighbours are listed, so longer bonds may be left out.", "In the study in r²SCAN, but for the move of the valence-band top to HSE06's, the last hole at a charge of +4 and +2 is bound hardly more deeply, if at all, than one that traps itself in the perfect crystal, which gains 0.47 eV with its self-interaction avoided. So it may belong or pass to the host, and those charges may not be stable."]}, "run_times": {"this_property": ["Our DFT code, r²SCAN DFPT permittivity and Born charges with their ground state (12 atoms, 75 k-points, further k-points of its own for the field's response): 6 s on 16 vCPUs (AMD EPYC).", "Our DFT code, RPA@r²SCAN dielectric matrix at one q-point with its ground state (12 atoms, 9 k-points, 1,129 empty bands, 150 eV screening cutoff): 11 s on 16 vCPUs (AMD EPYC).", "Our DFT code, DD-RSH-CAM single point (12 atoms, 4×4×4 k-mesh): 18 s on 16 vCPUs (AMD EPYC).", "Our DFT code, DD-RSH-CAM's screened stand-in single point with band energies (12 atoms, 4×4×4 k-mesh, bands at 4 k-points): 37 s on 16 vCPUs (AMD EPYC).", "Our DFT code, r²SCAN single point (12 atoms, 75 k-points): 4 s on 4 vCPUs (Intel Xeon).", "Our DFT code, HSE06 single point with band energies (12 atoms, 4×4×4 k-mesh, bands at 4 k-points): 38 s on 16 vCPUs (AMD EPYC).", "Our DFT code, r²SCAN single point with band energies (12 atoms, 147 k-points, bands at 4 k-points): 8 s on 4 vCPUs (AMD EPYC).", "Our DFT code, r²SCAN DFPT Γ-point phonons, permittivity and Born charges with their ground state (12 atoms, 75 k-points, further k-points of its own for the field's response): 14 s on 16 vCPUs (AMD EPYC).", "pydefect, finite-size charge corrections, 40 runs: 2 to 7 s each on 4 vCPUs (AMD EPYC), summing to 97 s.", "Its runs, timed or not, include those on the perfect crystal, and the semilocal search for the defect's structures."]}}